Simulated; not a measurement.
{"formula": "Y4C7", "space_group": "P2_1/c", "property": "surface energy and work function", "of": {"face": "(0 1 0)", "terminations": ["Y, with C at 0.76 Å beneath it as cut", "C, with Y at 0.80 Å beneath it as cut"]}, "method": {"name": "r²SCAN on a slab", "program": "dft", "known_error": "In our r²SCAN tests, work functions were 0.2 eV too low on average and up to 0.7 (37 faces of 16 crystals), and five elements' mean surface energies within 21% of measurement; compounds' are untested."}, "notes": ["The surface stress is rough: in our test on one face of a metal, it went from 0.8 to 1.9 N/m with the mesh and the thickness.", "The slab's two sides differ, so its energy and stress are their means, and any pair of numbers is in the order of the terminations.", "The slab is bare and stoichiometric. A learned potential (PET-OMat) chose its cut and starting positions, from which r²SCAN relaxed it, with its middle held. A reconstruction may have been missed, and no other thickness was tried."], "caution": "The crystal's structure or ground state is in some doubt; see the notes after the results.", "values": {"mean_surface_energy_J_per_m2": 2.13, "work_function_eV": [2.92, 4.63], "mean_tensile_surface_stress_averaged_over_directions_N_per_m": 0.4, "outer_atoms_move_out_from_slab_middle_A": [{"Y": -0.19}, {"C": -0.09}]}, "structure": {"cell": {"a": 3.713, "b": 13.709, "c": 6.472, "beta": 104.62}, "sites": [["Y", "4e", 0.0544, 0.1632, 0.1604], ["Y", "4e", 0.3676, 0.0553, 0.7397], ["C", "2a", 0, 0, 0], ["C", "4e", 0.2665, 0.6048, 0.0495], ["C", "4e", 0.3803, 0.6964, 0.0472], ["C", "4e", 0.4676, 0.2162, 0.9239]], "relaxed_in": "r²SCAN", "starting_structure": "a calculated one from the Materials Project", "slab": {"atoms": 22, "thickness_A": 13.7, "surface_cell": {"a": 3.71, "b": 6.47, "gamma": 104.6}}}, "ground_state": {"method": "r²SCAN", "program": "dft", "energy_above_hull_meV_per_atom": 0, "magnetic_order": "none"}, "notes_on_the_results": {"notes": ["The cut breaks 21.5 Y–C (2.45 to 2.70 Å) and 17.2 Y–Y (3.52 to 3.65 Å) bonds per nm², besides 4.3 Y–C (2.99 Å) contacts, for the two new faces together.", "Another cut of this face gives 2.03 J/m², as the mean of its two sides.", "The remaining notes are on the crystal's structure and ground state.", "The ground state's bands, in r²SCAN, touch or overlap only slightly, and that functional can close a real gap."]}, "run_times": {"this_property": ["The learned potential PET-OMat, first guess at the structure, which DFT may not use (22 atoms): 14 s on 4 vCPUs (AMD EPYC).", "The learned potential PET-OMat, screening and relaxations of candidate slabs, 3 runs (at most 112 atoms): from 91 s (1 face) to 6.3 min (14 faces) on 16 vCPUs, summing to 11 min.", "r²SCAN relaxation in a fixed cell, 4 runs (cell with vacuum): from 4.8 min (22 atoms, 60 k-points, 7 steps) to 9.6 min (44 atoms, 30 k-points, 9 steps) on 16 vCPUs, summing to 27 min.", "r²SCAN single point, 8 runs: from 20 s (22 atoms, 660 k-points) to 4.3 min (88 atoms, 28 k-points, cell with vacuum) on 16 vCPUs, summing to 14 min.", "Together these used 14 vCPU-hours.", "These runs were for 4 cuts of its faces together."]}}